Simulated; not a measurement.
{"formula": "Ag2GaAlSe4", "space_group": "I-4", "property": "point defect", "of": {"defect": "Al vacancy"}, "method": {"name": "r²SCAN+rVV10 supercell at one k-point, searched from several starting structures in PBEsol, corrected for its size, and set against HSE06's band edges", "program": "VASP 6.6.1, with our DFT code for the band edges and the permittivity, and pydefect 0.10.1 for the correction", "known_error": "This sort of defect wasn't checked systematically, but donors' levels deeper than 0.1 eV were 0.4 eV from measured ones on average, and anion vacancies' 0.6 eV; formation energies were 0.5 eV off for Schottky and Frenkel pairs, nearly all in halides, and a like calculation of neutral oxygen vacancies was 0.8 eV off."}, "notes": ["Charges from +3 to −3 were calculated, in a supercell of 48 atoms whose images lie 10.9 Å apart. There, at one mean-value k-point, away from Γ, VASP relaxed 40 defect structures with PBEsol, and then, with r²SCAN+rVV10, the best at each charge that the defect held. A relaxation stops, often at its first step in the second functional, once it is predicted to gain under 4 meV more in the first or 8 meV in the second, and that gain is counted. One that runs out of steps may have up to 50 meV left. The size correction (after Kumagai and Oba) uses a static permittivity of 9.2 to 9.4 by axis.", "At a charge of −1 or above, the vacancy's holes can bond the anions around it in many ways. So further starting structures brought those anions together, or moved one towards the empty site. The most promising new structures, if any, were also relaxed in r²SCAN+rVV10, and count where it finds them clearly lower. A still lower one isn't ruled out.", "The remaining notes are on the crystal's structure and ground state.", "r²SCAN+rVV10 puts Cu's and Ag's filled d levels too high, so such a compound's gap is typically 0.6 to 1.1 eV too narrow, and can close."], "values": {"host_band_gap_eV": 1.88, "stable_charges": null, "transition_levels": [{"charges": "+2/+1", "above_valence_band_eV": null, "below_conduction_band_eV": null}, {"charges": "+1/0", "above_valence_band_eV": 0.27, "below_conduction_band_eV": 1.62}, {"charges": "0/-1", "above_valence_band_eV": null, "below_conduction_band_eV": null}, {"charges": "-1/-2", "above_valence_band_eV": null, "below_conduction_band_eV": null}, {"charges": "-2/-3", "above_valence_band_eV": 1.43, "below_conduction_band_eV": 0.45}], "formation_energy_with_fermi_level_at_valence_band_top_eV": {"+2": 1.72, "+1": 1.76, "0": 2.03, "-1": null, "-2": 3.58, "-3": 5.01}, "formation_energy_with_fermi_level_in_mid_gap_eV": null, "growth_for_these_energies": {"favours_the_defect": "most", "chemical_potentials_from_elements_at_0_K_eV": {"Al": -2.59}, "in_equilibrium_with": ["solid AgAlSe₂ from the Materials Project", "solid AgSe₂ (structure by analogy)"]}, "opposite_growth": {"chemical_potentials_from_elements_at_0_K_eV": {"Al": -1.55}, "in_equilibrium_with": ["elemental Ag", "solid AgAlSe₂ from the Materials Project", "solid AgGaSe₂ from the Materials Project", "solid Ga₂Se₃ from the Materials Project"], "adds_to_formation_energy_eV": 1.03}, "unpaired_electrons": {"+2": 1, "+1": 0, "0": 1, "-1": 2, "-2": 1, "-3": 0}}, "structure": {"cell": {"a": 5.985, "c": 10.886}, "sites": [["Ag", "2a", 0, 0, 0], ["Ag", "2c", 0, 0.5, 0.25], ["Ga", "2b", 0, 0, 0.5], ["Al", "2d", 0, 0.5, 0.75], ["Se", "8g", 0.2163, 0.2509, 0.6259]], "relaxed_in": "r²SCAN+rVV10", "starting_structure": "a calculated one from the Open Quantum Materials Database"}, "ground_state": {"method": "r²SCAN+rVV10", "program": "our DFT code", "energy_above_hull_meV_per_atom": 1, "magnetic_order": "none"}, "notes_on_the_results": {"notes": ["Aligned by the mean electrostatic potential, HSE06's valence-band top lies 0.38 eV below r²SCAN+rVV10's, and its conduction-band bottom 0.23 eV above r²SCAN+rVV10's, whose gap is 1.27 eV with the supercell's settings. Unless it is said below, a deep level stays put while those edges move, so its depth changes by that edge's shift.", "At a charge of −3, its 4 nearest Se (at first 2.39 Å away) move about 0.2 Å inwards. At a charge of −2, with one unpaired electron and 38% of the atoms' spin on two Se, its 4 nearest Se (at first 2.39 Å away) move about 0.2 Å inwards. At a charge of −1, with two unpaired electrons and 43% of the atoms' spin on four Se, its 4 nearest Se (at first 2.39 Å away) move about 0.2 Å inwards. At a charge of 0, with one unpaired electron and 47% of the atoms' spin on two Se, its 4 nearest Se (at first 2.39 Å away) move by 0.1 to 0.6 Å inwards, and two Se have formed a bond of 2.44 Å. At a charge of +1, one Se atom nearby moves 1.8 Å towards the site, and then has 2 Se at 2.41 to 2.44 Å and 1 Ag at 2.67 Å.", "At a charge of +3 it or the atoms near it can rearrange, but the best such structure that was found seems to miss being stable by 0.60 eV (which isn't settled) where it comes nearest: one Se atom nearby moves 2.3 Å, into the empty site, and then has 3 Se at 2.42 to 2.45 Å.", "These energies put the crystal 1 meV per atom above its competing phases of other formulas, which is within the functional's error, so it is taken as level with them, which narrows the chemical potentials' range or fixes them.", "The following capture's numbers are only for information, and aren't settled, since the energy of one of its two charges isn't. At a charge of −2 the defect can capture a hole from the valence-band top, which frees 0.98 eV. The atoms then move, by 2.7 amu^½ Å in mass-weighted distance, and give 0.10 eV to phonons, so the emission peaks at 0.88 eV. Of that relaxation, 0.06 eV is the correction for the cell's size, mostly for the ions' polarisation beyond it. The motion and its forces are only those within the cell. They relax too little within the cell for the phonons' energy to be told from noise, but by a classical estimate the band is 0.17 eV wide at half its height at 300 K. As it came, that energy is 24 meV, for a Huang–Rhys factor of 4.4, which is only for information. The two states' parabolas cross 1.8 eV up, which is the classical barrier to capture without light. Any error in HSE06's gap passes into these energies. With so little relaxation the barrier can't be told from noise either. In our tests in GaN, this method's emission peaks were 0.15 to 0.9 eV too low.", "This method gives each carrier all of its band edge's move from r²SCAN to HSE06, or none of it, though a carrier may really take a part. Carriers that several atoms near the defect share are given none, which may leave the calculated state too low at a charge of +3, +2, 0, −1 and −2. So the energy at a charge of +3 or −1 turns on that, and isn't settled. That leaves the list of stable charges and the levels (+2/+1), (0/−1) and (−1/−2) unsettled.", "These numbers aren't settled, and are only for information. The charges that came out stable are +2, +1, 0, −1, −2 and −3. With the Fermi level at the valence-band top, the formation energy came out at 2.31 eV at a charge of +3 and 2.60 eV at −1. Counted from the valence-band top, the runs put the level (+2/+1) at 0.05 eV, the level (0/−1) at 0.57 eV and the level (−1/−2) at 0.98 eV. In mid-gap the formation energy came out at 1.66 eV.", "With the Fermi level less than 0.21 eV below the conduction-band bottom its energy is below zero, so it would form until it had pushed the Fermi level back.", "The size correction reaches 2.2 eV, so the energy at a charge of −3 is less sure. The level (+1/0) lies inside r²SCAN's own valence band, and would leave the gap if it moved with that edge to HSE06's. The depth of the level (−2/−3) is nearly all the valence-band top's move to HSE06's and the size correction, so it may in truth be shallow. The charge +1 is stable by only 0.11 eV, which is within this method's error, so it may not be stable at all. Its structure at a charge of +2 isn't described here, and may differ by bonds that are broken or made. Each charge's spin was chosen at a k-point that splits degenerate levels, and in PBEsol unless another came close there, so a higher one may be the true one. Only the nearest neighbours are listed, so longer bonds may be left out."]}, "run_times": {"this_property": ["Our DFT code, r²SCAN single point, 2 runs (8 atoms): 8 s (4×4×4 k-mesh) and 15 s (200 k-points) on 4 vCPUs (AMD EPYC).", "Our DFT code, r²SCAN single point with band energies, 3 runs (8 atoms): from 9 s (4×4×4 k-mesh, bands at 3 k-points) to 21 s (4×4×4 k-mesh, bands at 62 k-points) on 4 vCPUs (AMD EPYC), summing to 40 s.", "Our DFT code, HSE06 single point with band energies (8 atoms, 75 k-points, bands at 2 k-points): 57 s on 16 vCPUs (AMD EPYC).", "Our DFT code, r²SCAN DFPT Γ-point phonons, permittivity and Born charges with their ground state (8 atoms, 128 k-points, further k-points of its own for the field's response): 78 s on 16 vCPUs (AMD EPYC).", "pydefect, finite-size charge corrections, 55 runs: 2 to 4 s each on 4 vCPUs, summing to 2.1 min.", "Its runs, timed or not, include those on the perfect crystal, and any on an element, but not those behind its hull of competing phases."]}}